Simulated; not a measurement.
{"formula": "TiW2Cr", "space_group": "F-43m", "property": "optical response and colour of a metal", "method": {"name": "r²SCAN", "program": "dft", "known_error": "In our tests on 21 metals, its reflectance near 633 nm missed the measured one by 4 percentage points in the median, but by 19 to 28 in copper, TiN and AuAl₂, and in an earlier test by 38 in VN."}, "notes": ["The spectrum is that of independent particles, without local fields or spin–orbit coupling. The free electrons' damping isn't calculated, but taken as 0.1 eV. The transitions between bands are smeared by 0.1 eV, and their lifetimes, which would smooth peaks and dips, are left out.", "A reflectance is a flat surface's at normal incidence, and the colour is that of its mirror reflection in daylight. They and ε are means over polarisations. The film is free-standing and has that mean ε, and the sunlight is AM1.5G. The sphere is far smaller than the wavelength, and a value for a range is a mean over photon energy.", "These are the figures of the magnetic order that is given, and can change much with that order. The plasma energy and colour can be far off if the moments are false. Its magnetic order, with its orbitals, has less symmetry than the structure, and so adds to any difference between polarisations. Domains, or warmth, would average that part out.", "The lowest plasmon is taken as the first energy at which ε₁ rises through zero with an ε₂ under 2, or under 5 if that zero is sharp. The strongest peak of energy loss can lie far higher. Over 8 eV ε₁ often grazes zero, so the plasmon can be many eV wide, and another zero could have counted. Its energy hasn't been tested against measurement.", "The remaining notes are on the crystal's structure and ground state.", "r²SCAN puts the magnetic metals Cr, Fe and Co too low in energy beside many of their compounds, so one that has been made can seem unstable, most of all where that element is among its competing phases.", "r²SCAN can give a metal moments that are too large, or that the real one lacks, and can choose the wrong order."], "caution": "The crystal's structure or ground state is in some doubt; see the notes after the results.", "structure": {"cell": {"a": 6.214}, "sites": [["Ti", "4a", 0, 0, 0], ["W", "4b", 0.5, 0.5, 0.5], ["W", "4c", 0.25, 0.25, 0.25], ["Cr", "4d", 0.75, 0.75, 0.75]], "relaxed_in": "r²SCAN", "starting_structure": "a calculated one from the Open Quantum Materials Database"}, "values": {"unscreened_plasma_energy_of_free_electrons_eV": 5.26, "lowest_plasmon_eV": 10.6, "interband_onset_eV": null, "reflectance_percent": {"450 nm": 55, "550 nm": 57, "633 nm": 56, "650 nm": 57}, "permittivity_at_633_nm": {"ε1": 3.3, "ε2": 27}, "interband_ε2": {"0.5 eV": 65, "0.75 eV": 45, "1 eV": 42, "1.25 eV": 32, "1.5 eV": 27, "2 eV": 26, "3 eV": 20, "5 eV": 18}, "colour_CIELAB": {"L*": 80, "a*": -1, "b*": 2, "C*": 2}, "sunlight_absorbed_by_an_opaque_piece_percent": 38, "daylight_through_a_10_nm_film_percent": 16, "width_of_hyperbolic_range_eV": null, "absorption_of_a_small_sphere_in_water_um2_per_um3": {"400 to 700 nm": 11, "700 to 1350 nm": 4.5}, "mean_interband_ε2_from_800_to_2500_nm": 40}, "ground_state": {"method": "r²SCAN", "program": "dft", "energy_above_hull_meV_per_atom": 119, "magnetic_order": "antiferromagnetic"}, "notes_on_the_results": {"notes": ["The mean ε₁ first rises through zero at 1.56 eV, but with an ε₂ of 27 that is too damped to count as a plasmon. The lowest zero that is sharp, or has little loss, is the plasmon at 10.60 eV.", "The mean ε₂ of the transitions between bands is already over 1 at 0.3 eV, the lowest energy that is looked at, so no onset is given. A clear window, in which it stays under 1 just above the plasmon, is looked for only where the plasmon lies under 5 eV.", "At 633 nm, depending on the polarisation, the reflectance runs from 55 to 59%, a contrast of 4 points.", "The absorption of a small sphere of it in water has no strong, clear peak between 0.5 and 5 eV, but rises to 29 μm² per μm³ by 5 eV. The sphere's plasmon needs ε₁ near −3.5 and a small ε₂.", "From 2.18 eV to 2.64 eV, ε₁ is negative for one polarisation and positive for another, and that is the widest of several such stretches. But to count as hyperbolic it has to be larger in size than ε₂ in both, and no such range is 0.05 eV wide. Within that stretch it comes nearest at 2.36 eV, where ε is −1.7 + 25i along c and 2.7 + 25i along b.", "The order of its spins splits polarisations that the structure makes alike, so its contrast between polarisations and any hyperbolic range may owe something to that order, and aren't given as values.", "The remaining notes are on the crystal's structure and ground state.", "In its magnetic order, a distortion strains the crystal by up to 0.5%, which is averaged out in the structure that is given."]}, "run_times": {"this_property": ["r²SCAN single point with independent-particle optics (8 atoms, 2,048 k-points, 133 bands, k·p interpolation between the k-points, spin-polarised): 4.1 min on 16 vCPUs (Intel Xeon)."]}}